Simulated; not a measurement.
{"formula": "Ba2CmMoO6", "space_group": "P-1", "property": "Bader charges", "method": {"name": "r²SCAN+U (U = 2.7 eV on Mo), with Bader's analysis of the density", "program": "our DFT code", "known_error": "In our tests on over 100 crystals, our DFT code's and VASP's mean charges of an element differed by 0.01 e in the median, and by about 0.3 e at most, in perchlorates, where our DFT code's match a calculation with all the electrons."}, "notes": ["Sites are numbered by element in the order of the structure's list, and are given only where an element's atoms differ by 0.05 e or more.", "A Bader charge is not an oxidation state: in a salt it's usually smaller, and in an alloy it also counts how the atoms share the space.", "Our own script averages the atoms' charges, and gives any maximum of the density on a bond between two like atoms of a non-metal or metalloid to those atoms.", "The values leave out spin–orbit coupling.", "The remaining notes are on the crystal's structure and ground state.", "Nearly all the compounds of Cm from which the hull is built are copies of like elements' compounds, so a missing competing phase is likelier than usual.", "The gap in r²SCAN+U may be too narrow, but a U on Mo or W can also open a gap in a crystal that is really a metal.", "r²SCAN+U can choose the wrong magnetic order, or give one to a crystal that really has none.", "With a U, an order of the d orbitals can distort a crystal far more than it really does."], "caution": "The crystal's structure or ground state is in some doubt; see the notes after the results.", "values": {"mean_charges_e": {"Ba": 1.58, "Cm": 2.06, "Mo": 2.65, "O": -1.31}, "charges_of_unlike_sites_e": {"O1": -1.33, "O2": -1.33, "O3": -1.28}, "mean_basin_volumes_Å3": {"Ba": 23.1, "Cm": 16.3, "Mo": 9.3, "O": 13.8}}, "structure": {"cell": {"a": 5.973, "b": 5.991, "c": 6.013, "alpha": 119.08, "beta": 119.24, "gamma": 91.11}, "sites": [["Ba", "2i", 0.2484, 0.7448, 0.4954], ["Cm", "1a", 0, 0, 0], ["Mo", "1e", 0.5, 0.5, 0], ["O", "2i", 0.2293, 0.6964, 0.0035], ["O", "2i", 0.2756, 0.2827, 0.532], ["O", "2i", 0.3014, 0.2261, 0.9771]], "relaxed_in": "r²SCAN+U (U = 2.7 eV on Mo)", "starting_structure": "a calculated one, made by putting other elements into a structure from the Materials Project or the Crystallography Open Database, with its cell estimated from like compounds, by learned potentials and a fit to DFT's volumes"}, "ground_state": {"method": "r²SCAN+U", "program": "our DFT code", "energy_above_hull_meV_per_atom": 0, "magnetic_order": "antiferromagnetic"}, "notes_on_the_results": {"notes": ["The remaining notes are on the crystal's structure and ground state.", "The crystal's relaxation began in space group I4/m with 10 atoms in the primitive cell, and didn't keep that symmetry."]}, "run_times": {"this_property": ["Our DFT code, r²SCAN+U single point with Bader charges (20 atoms, 144 k-points, spin-polarised): 83 s on 16 vCPUs (AMD EPYC)."]}}